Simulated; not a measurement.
{"formula": "Mg3Ir4Ge4", "space_group": "Immm", "property": "orbital make-up of the electronic states", "method": {"name": "r²SCAN, with Löwdin's projections of the states", "program": "our DFT code", "known_error": "In our tests on 61 crystals, our DFT code and VASP agreed within 0.05 eV on a centre and 1 point on a share nine times in ten, but another choice of orbitals often changes a share by 10 to 60% of itself, and typically moves a centre by 0.1 eV, or by 0.3 for an early metal's d and 0.7 for a metal's p."}, "notes": ["Our DFT code projects the states on free atoms' orbitals, made orthogonal by Löwdin's method, and our own script averages over energy, so counts and shares are approximate.", "A shell's centre is the mean energy of the middle 80% of its filled states, over all its element's atoms, and its marks are the means around their 10% and 90% points. Its count includes its share of the bonds, so a formally empty shell has one too.", "Energies are from the Fermi level, and states are counted down to −12 eV, or −17 for Ge 4s and Ge 4p. A shell may have gaps between its marks, so its centre is a mean and needn't be a level. Weight in a distant band can pull a mark far out, and the centre too.", "Densities of states are of both spins, and are converged to about 5%, except beside narrow peaks and in dips. Those at the Fermi level are averaged over about 0.1 eV, so beside a steep edge they take in its tail.", "The rest of the states lies in shells that aren't named, such as most elements' outer s, or in no orbital, as between the atoms. Most metals' empty p shells aren't projected on, so their neighbours' counts and shares take in part of that weight.", "These states are calculated without spin–orbit coupling, which would split Ir 5d."], "structure": {"cell": {"a": 3.01, "b": 8.061, "c": 14.484}, "sites": [["Mg", "2a", 0, 0, 0], ["Mg", "4j", 0.5, 0, 0.4009], ["Ir", "4h", 0, 0.2244, 0.5], ["Ir", "4i", 0, 0, 0.2379], ["Ge", "8l", 0, 0.2871, 0.3351]], "relaxed_in": "r²SCAN", "starting_structure": "a calculated one from the Alexandria database"}, "values": {"filled_shells": {"Ir 5d": {"electrons_per_atom": 8.3, "centre_eV": -2.99, "lower_mark_eV": -5.3, "upper_mark_eV": -1.3}, "Ge 4s": {"electrons_per_atom": 1.5, "centre_eV": -9.13, "lower_mark_eV": -11.9, "upper_mark_eV": -3.4}, "Ge 4p": {"electrons_per_atom": 2.8, "centre_eV": -4.26, "lower_mark_eV": -8.2, "upper_mark_eV": -1.0}}, "states_at_the_fermi_level_per_eV_per_atom": 0.26, "mean_states_per_eV_per_atom_in_ranges_from_the_fermi_level": {"−1.5 to 0 eV": 0.47, "−0.3 to 0 eV": 0.28, "0 to 0.3 eV": 0.28, "0 to 1.5 eV": 0.32}, "shares_at_the_fermi_level_percent": {"Ir 5d": 36, "Ge 4p": 32, "Ge 4s": 5, "the rest": 27}, "states_at_the_fermi_level_per_eV_per_atom_of_its_element": {"Ir 5d": 0.26, "Ge 4s": 0.035, "Ge 4p": 0.23}}, "ground_state": {"method": "r²SCAN", "program": "our DFT code", "energy_above_hull_meV_per_atom": 100, "magnetic_order": "none"}, "notes_on_the_results": {"notes": ["Within 1.5 eV of the Fermi level the density of states, per eV and atom and averaged over about 0.1 eV, is highest (0.82) at −1.35 eV. Within 1.5 eV of the Fermi level it is lowest (0.25) at +1.00 eV."]}, "run_times": {"this_property": ["Our DFT code, r²SCAN single point with density of states (11 atoms, 12×12×12 k-mesh, 22×22×22 k-mesh for the density of states): 1.8 min on 16 vCPUs (AMD EPYC)."]}}